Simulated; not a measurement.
{"formula": "YbRu2Al10", "space_group": "Cmcm", "property": "Mössbauer parameters", "of": {"nucleus": "99Ru"}, "method": {"name": "r²SCAN", "program": "dft", "known_error": "In our tests its isomer shifts missed 11 measured ones by 0.06 mm/s on average, of a range of 1.9."}, "notes": ["The parameters are for atoms at rest. Velocities are for the γ ray of 89.4 keV. The coupling is eQVzz, for the excited level's tabulated quadrupole moment Q of +231 mb (Stone, IAEA, INDC(NDS)-0833, 2021).", "The isomer shift is against Ru metal, from the density at the nucleus by a straight line that is fitted to the measured shifts of 11 sites. Four of those are complex ions, which we calculated in salts of our own choice. We haven't compared this nucleus's calculated couplings with measured ones.", "Spin–orbit coupling is left out, which can move the gradients at and beside Yb. In our tests it moved some heavy elements' by next to nothing, and Bi's in Bi₂Se₃ by over half.", "The remaining notes are on the crystal's structure and ground state.", "r²SCAN binds trivalent Yb too weakly, by about 0.6 eV for each Yb atom beyond its usual error, and divalent YbCl₂ by 0.4, in our tests against measurement. It also puts Yb's filled 4f levels too high, which narrows the gap of a compound of divalent Yb or closes it."], "caution": "The crystal's structure or ground state is in some doubt; see the notes after the results.", "values": {"sites": {"Ru": {"isomer_shift_mm_per_s": -0.32, "quadrupole_coupling_mm_per_s": 0.22, "Vzz_1e21_V_per_m2": 2.89, "asymmetry": 0.47, "Vzz_axis": "at 60° to its shortest bond (to Al)"}}}, "structure": {"cell": {"a": 9.021, "b": 10.209, "c": 9.052}, "sites": [["Yb", "4c", 0, 0.123, 0.25], ["Ru", "8d", 0.25, 0.25, 0], ["Al", "8e", 0.2254, 0, 0], ["Al", "8f", 0, 0.1569, 0.5992], ["Al", "8f", 0, 0.376, 0.049], ["Al", "8g", 0.1512, 0.629, 0.25], ["Al", "8g", 0.2255, 0.3632, 0.25]], "relaxed_in": "r²SCAN", "starting_structure": "a calculated one from the Materials Project"}, "ground_state": {"method": "r²SCAN", "program": "dft", "energy_above_hull_meV_per_atom": 0, "magnetic_order": "none"}, "notes_on_the_results": {"notes": ["By Löwdin's projections, Ru's d orbitals hold 7.69 electrons, and dxy + dx²−y² − (dxz + dyz)/2 − dz² is +0.02, with z along the axis of Vzz. These counts move charge from anions to cations, so they compare only between sites with like neighbours, and to about 0.03 electron. A positive imbalance makes Vzz more positive, but uneven p orbitals, which aren't counted, often outweigh it.", "The remaining notes are on the crystal's structure and ground state.", "Spin–orbit coupling takes the ground state's density of states at the Fermi level from 0.40 to 0.56 per eV per atom. So large a change may come from a sharp peak, and is then unreliable."]}, "run_times": {"this_property": ["r²SCAN single point with electric field gradients, 2 runs (26 atoms): 18 s (128 k-points) and 28 s (256 k-points) on 16 vCPUs (AMD EPYC).", "r²SCAN single point (26 atoms, 240 k-points): 26 s on 16 vCPUs (AMD EPYC).", "Together these used 19 vCPU-minutes."]}}